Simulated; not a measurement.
{"formula": "AlBr3", "space_group": "P2_1/c", "property": "electric field gradients and quadrupole couplings", "method": {"name": "r²SCAN+rVV10", "program": "dft", "known_error": "In our tests on 74 crystals, 83 quadrupole couplings of various elements lay typically 10% from the measured ones, and within 25% four times in five, though small ones can be far off."}, "notes": ["The gradients are for atoms at rest. Vzz is the tensor's principal value of largest size. A coupling is the size of eQVzz/h, for the isotope's tabulated quadrupole moment Q (Stone, IAEA, INDC(NDS)-0833, 2021). A site's number counts its element's sites in the structure's order.", "The remaining notes are on the crystal's structure and ground state.", "A real form can lie above another if it is made at high pressure or temperature. DFT can also misrank two forms, as r²SCAN puts rutile above anatase, and hcp Co above bcc.", "Another structure of this formula may hold other molecules, as an isomer does, and then isn't a form of the same compound.", "In a crystal of molecules, the gap in r²SCAN+rVV10 was typically 35 to 45% narrower than by G₀W₀ in our tests."], "values": {"sites": {"Al": {"Vzz_1e21_V_per_m2": -3.49, "asymmetry": 0.7, "isotope": "27Al", "quadrupole_coupling_size_MHz": 12.4, "highest_NQR_line_MHz": 3.44}, "Br1": {"Vzz_1e21_V_per_m2": -27.5, "asymmetry": 0.17, "Vzz_axis": "at 90° to its shortest bond (to Al)", "isotope": "79Br", "quadrupole_coupling_size_MHz": 205, "highest_NQR_line_MHz": 103}, "Br2": {"Vzz_1e21_V_per_m2": 32.2, "asymmetry": 0.12, "Vzz_axis": "towards a neighbouring Al", "isotope": "79Br", "quadrupole_coupling_size_MHz": 240, "highest_NQR_line_MHz": 120}, "Br3": {"Vzz_1e21_V_per_m2": 31.7, "asymmetry": 0.08, "Vzz_axis": "towards a neighbouring Al", "isotope": "79Br", "quadrupole_coupling_size_MHz": 237, "highest_NQR_line_MHz": 119}}}, "structure": {"cell": {"a": 7.436, "b": 6.894, "c": 10.069, "beta": 96.84}, "sites": [["Al", "4e", 0.2012, 0.0952, 0.0494], ["Br", "4e", 0.0784, 0.5713, 0.3475], ["Br", "4e", 0.251, 0.0923, 0.5058], ["Br", "4e", 0.4116, 0.5874, 0.6693]], "relaxed_in": "r²SCAN+rVV10", "starting_structure": "a measured one from the Crystallography Open Database"}, "ground_state": {"method": "r²SCAN+rVV10", "program": "dft", "energy_above_hull_meV_per_atom": 26, "magnetic_order": "none"}, "notes_on_the_results": {"notes": ["By Löwdin's projections, Br1's p orbital along the axis of Vzz holds 1.91 electrons, and the two across it 1.67 each on average; Br2's p orbital along the axis of Vzz holds 1.60 electrons, and the two across it 1.89 each on average; Br3's p orbital along the axis of Vzz holds 1.60 electrons, and the two across it 1.89 each on average. These counts move charge from anions to cations, so they compare only between sites with like neighbours, and to about 0.03 electron. In our tests such counts followed large changes of a gradient, but not always those of about 10%.", "The remaining notes are on the crystal's structure and ground state.", "Its volume ends 6% smaller than in the measured structure from which it began. The calculation leaves out thermal and zero-point expansion.", "The crystal lies 26 meV per atom above another structure of this formula, one built by analogy with a form of InBr₃, in space group C2/m."]}, "run_times": {"this_property": ["r²SCAN+rVV10 single point with electric field gradients (16 atoms, 72 k-points): 10 s on 16 vCPUs (Intel Xeon).", "r²SCAN+rVV10 single point (16 atoms, 72 k-points): 14 s on 16 vCPUs (Intel Xeon).", "Together these used 6.4 vCPU-minutes."]}}